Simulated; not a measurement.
{"formula": "Y6CTe2", "space_group": "P2_1/c", "property": "Bader charges", "method": {"name": "r²SCAN+rVV10, with Bader's analysis of the density", "program": "our DFT code", "known_error": "In our tests on over 100 crystals, our DFT code's and VASP's mean charges of an element differed by 0.01 e in the median, and by about 0.3 e at most, in perchlorates, where our DFT code's match a calculation with all the electrons."}, "notes": ["Sites are numbered by element in the order of the structure's list, and are given only where an element's atoms differ by 0.05 e or more.", "A Bader charge is not an oxidation state: in a salt it's usually smaller, and in an alloy it also counts how the atoms share the space.", "Our own script averages the atoms' charges, and gives any maximum of the density on a bond between two like atoms of a non-metal or metalloid to those atoms.", "Electrons between the atoms, as in an electride, count as an atom's unless the density has a maximum there.", "The values leave out spin–orbit coupling."], "caution": "The crystal's structure or ground state is in some doubt; see the notes after the results.", "values": {"mean_charges_e": {"Y": 1.03, "C": -2.42, "Te": -1.89}, "charges_of_unlike_sites_e": {"Y1": 1.16, "Y2": 0.86, "Y3": 1.08}, "mean_basin_volumes_Å3": {"Y": 23.3, "C": 20.7, "Te": 39.2}}, "structure": {"cell": {"a": 6.47, "b": 7.581, "c": 11.437, "beta": 121.69}, "sites": [["Y", "4e", 0.1215, 0.0221, 0.2459], ["Y", "4e", 0.1829, 0.7035, 0.0436], ["Y", "4e", 0.3657, 0.171, 0.0376], ["C", "2a", 0, 0, 0], ["Te", "4e", 0.3282, 0.1128, 0.7501]], "relaxed_in": "r²SCAN+rVV10", "starting_structure": "a calculated one from the Alexandria database"}, "ground_state": {"method": "r²SCAN+rVV10", "program": "our DFT code", "energy_above_hull_meV_per_atom": 50, "magnetic_order": "ferromagnetic", "kind_of_order_is_decided_in_this_method": false}, "notes_on_the_results": {"notes": ["The remaining notes are on the crystal's structure and ground state.", "The magnetic order is undecided, since the lowest states are too close to rank with confidence. DFT often gives a metal weak moments that the real one lacks, so this one's may not be real."]}, "run_times": {"this_property": ["Our DFT code, r²SCAN+rVV10 single point with Bader charges (18 atoms, 200 k-points, spin-polarised): 4.0 min on 16 vCPUs (Intel Xeon)."]}}